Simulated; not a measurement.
{"formula": "Sr2Pd3Al4Si", "space_group": "P-4m2", "property": "relaxed structure and formation energy", "method": {"name": "r²SCAN", "program": "dft", "known_error": "On alloys and other crystals with few anions or none in our tests, it missed measured formation enthalpies by 0.05 eV per atom and volumes by 1.5% on average. Its competing phases and elements may have used any of our builds. Put on one zero, their energies agreed within 0.13 meV per atom in nine of ten, but about one magnetic run in fifty ended in another state."}, "notes": ["A learned potential took the relaxation's first steps, and DFT finished it. No distortion of lower symmetry was looked for, except any that an order of spins or orbitals brings, so the crystal may be unstable against one.", "The hull is built from a list of measured and predicted phases of these elements, in the same method. Most of those were relaxed by a learned potential and then loosely by DFT, which in a few left the potential's cell as it was.", "In our tests the cohesive energies of 22 transition metals missed by 0.4 eV per atom on average, and a compound carries its elements' errors in proportion.", "The states at the Fermi level are averaged over about 0.1 eV.", "A label such as Pd1 counts that element's sites, in the structure's order.", "The formation energy is relative to fcc Sr (ferromagnetic in r²SCAN, unlike the real metal; the moments lower that metal by about 8 meV per Sr atom), fcc Pd (ferromagnetic in r²SCAN, unlike the real metal; the moments lower that metal by about 10 meV per Pd atom), fcc Al and diamond Si.", "Our list of phases has no other structure of this formula, so none was compared."], "structure": {"cell": {"a": 4.344, "c": 10.588}, "sites": [["Sr", "2g", 0, 0.5, 0.246], ["Pd", "1a", 0, 0, 0], ["Pd", "2g", 0, 0.5, 0.6261], ["Al", "1c", 0.5, 0.5, 0.5], ["Al", "1d", 0, 0, 0.5], ["Al", "2g", 0, 0.5, 0.8693], ["Si", "1b", 0.5, 0.5, 0]], "relaxed_in": "r²SCAN", "before_relaxation": {"source": "a calculated one from the Alexandria database", "space_group": "P-4m2", "cell": {"a": 4.338, "c": 10.759}, "sites": [["Sr", "2g", 0, 0.5, 0.2473], ["Pd", "1a", 0, 0, 0], ["Pd", "2g", 0, 0.5, 0.6277], ["Al", "1c", 0.5, 0.5, 0.5], ["Al", "1d", 0, 0, 0.5], ["Al", "2g", 0, 0.5, 0.8683], ["Si", "1b", 0.5, 0.5, 0]]}}, "values": {"formation_energy_eV_per_atom": -0.653, "energy_above_hull_meV_per_atom": 93, "cohesive_energy_eV_per_atom": 4.15, "band_gap_eV": 0.0, "states_at_fermi_level_per_eV_per_atom": 0.51, "unenhanced_sommerfeld_coefficient_mJ_per_K2_per_mol_of_atoms": 1.2, "density_g_per_cm3": 5.24, "volume_Å3_per_atom": 19.98, "magnetic_order": "none", "dimensions_of_bonding": 3, "is_polar": false, "nearest_neighbours_Å": {"Pd–Al": 2.55, "Al–Si": 2.58, "Sr–Al": 3.31}, "neighbours": {"Sr": "8 Al (4 at 3.31 and 4 at 3.46 Å), 6 Pd (4 at 3.36 and 2 at 3.39 Å) and 2 Si at 3.39 Å", "Pd1": "4 Al at 2.58 Å, 4 Si at 3.07 Å and 4 Sr at 3.39 Å [distorted cuboctahedron]", "Pd2": "5 Al (4 at 2.55 and 1 at 2.58 Å) and 4 Sr at 3.36 Å", "Al1 and Al2": "4 Pd at 2.55 Å, 4 Al at 3.07 Å and 4 Sr at 3.46 Å", "Al3": "3 Pd at 2.58 Å, 2 Si at 2.58 Å and 4 Sr at 3.31 Å", "Si": "4 Al at 2.58 Å, 4 Pd at 3.07 Å and 4 Sr at 3.39 Å [distorted cuboctahedron]"}, "lowest_mixture_of_other_formulas": [{"formula": "PdAl", "space_group": "P2_13", "share_of_atoms": 0.4, "formation_energy_eV_per_atom": -0.926, "structure_is_from": "the Materials Project"}, {"formula": "SrPdAl2", "space_group": "Cmcm", "share_of_atoms": 0.4, "formation_energy_eV_per_atom": -0.665, "structure_is_by_analogy": true}, {"formula": "SrSi", "space_group": "Cmcm", "share_of_atoms": 0.2, "formation_energy_eV_per_atom": -0.547, "structure_is_from": "the Materials Project"}], "energy_above_that_mixture_meV_per_atom": 93}, "notes_on_the_results": {"notes": ["No lower state came from starting with parallel spins."]}, "run_times": {"relaxation_and_ground_state": ["The learned potential PET-MAD, first guess at the structure, which DFT may not use (10 atoms): 11 s on 4 vCPUs (Intel Xeon).", "r²SCAN single point, 5 runs (10 atoms): from 6 s (192 k-points, light settings) to 13 s (432 k-points) on 4 vCPUs (AMD EPYC), summing to 53 s.", "r²SCAN relaxation, 2 runs (10 atoms): 9 s (196 k-points, 6 steps) and 13 s (432 k-points, 5 steps) on 16 vCPUs (AMD EPYC).", "r²SCAN single point with band energies (10 atoms, 256 k-points, bands at 115 k-points): 9 s on 16 vCPUs (AMD EPYC).", "Together these used 13 vCPU-minutes."]}}